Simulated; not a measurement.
{"formula": "Rb3K2TlF6", "space_group": "C2/m", "property": "orbital make-up of the electronic states", "method": {"name": "r²SCAN, with Löwdin's projections of the states", "program": "our DFT code", "known_error": "In our tests on 61 crystals, our DFT code and VASP agreed within 0.05 eV on a centre and 1 point on a share nine times in ten, but another choice of orbitals often changes a share by 10 to 60% of itself, and typically moves a centre by 0.1 eV, or by 0.3 for an early metal's d and 0.7 for a metal's p."}, "notes": ["Our DFT code projects the states on free atoms' orbitals, made orthogonal by Löwdin's method, and our own script averages over energy, so counts and shares are approximate.", "A shell's centre is the mean energy of the middle 80% of its filled states, over all its element's atoms, and its marks are the means around their 10% and 90% points. Its count includes its share of the bonds, so a formally empty shell has one too.", "What a shell has below the lowest energy that is counted, as in the 2s bands of N, O and F, is left out, so its count can be short.", "Energies are from the valence-band top, and states are counted down to −12 eV, or −17 for Rb 4p, K 3p and Tl 6s. A shell may have gaps between its marks, so its centre is a mean and needn't be a level. Weight in a distant band can pull a mark far out, and the centre too.", "The shares of the highest filled and the lowest empty state are means over any states that are degenerate with them. Those within 0.3 eV can differ, since a flatter band nearby can outweigh that state.", "The rest of the states lies in shells that aren't named, such as most elements' outer s, or in no orbital, as between the atoms. Most metals' empty p shells aren't projected on, so their neighbours' counts and shares take in part of that weight.", "These states are calculated without spin–orbit coupling, which would split Rb 4p and Tl 6p.", "The remaining notes are on the crystal's structure and ground state.", "Without spin–orbit coupling, the gap in r²SCAN of a halide of Tl or Pb is typically about 10% too narrow.", "With spin–orbit coupling a gap in r²SCAN is usually too narrow, so it needn't be nearer the real one than the gap without."], "structure": {"cell": {"a": 17.004, "b": 3.9, "c": 7.824, "beta": 103.3}, "sites": [["Rb", "2a", 0, 0, 0], ["Rb", "4i", 0.3344, 0, 0.6675], ["K", "4i", 0.3323, 0, 0.1647], ["Tl", "2c", 0, 0, 0.5], ["F", "4i", 0.1672, 0, 0.5942], ["F", "4i", 0.17, 0, 0.0758], ["F", "4i", 0.4953, 0, 0.2473]], "relaxed_in": "r²SCAN", "starting_structure": "a calculated one from the Alexandria database"}, "values": {"filled_shells": {"Rb 4p": {"electrons_per_atom": 6.0, "centre_eV": -8.82, "lower_mark_eV": -9.1, "upper_mark_eV": -8.6}, "K 3p": {"electrons_per_atom": 6.0, "centre_eV": -11.31, "lower_mark_eV": -11.4, "upper_mark_eV": -11.2}, "Tl 6s": {"electrons_per_atom": 1.8, "centre_eV": -2.59, "lower_mark_eV": -4.2, "upper_mark_eV": -0.1}, "Tl 6p": {"electrons_per_atom": 0.5, "centre_eV": -2.46, "lower_mark_eV": -6.6, "upper_mark_eV": -2.0}, "F 2p": {"electrons_per_atom": 5.8, "centre_eV": -1.88, "lower_mark_eV": -2.4, "upper_mark_eV": -1.5}}, "shares_within_0.3_eV_of_the_valence_band_top_percent": {"F 2p": 56, "Tl 6s": 40, "Tl 6p": 1, "the rest": 3}, "shares_within_0.3_eV_of_the_conduction_band_bottom_percent": {"Tl 6p": 70, "F 2p": 8, "Tl 6s": 1, "the rest": 21}, "shares_of_the_highest_filled_state_percent": {"F 2p": 54, "Tl 6s": 44, "the rest": 2}, "shares_of_the_lowest_empty_state_percent": {"Tl 6p": 61, "F 2p": 4, "the rest": 35}}, "ground_state": {"method": "r²SCAN", "program": "our DFT code", "energy_above_hull_meV_per_atom": 13, "magnetic_order": "none"}, "notes_on_the_results": {"notes": ["The highest energy at which Rb 4p holds most of the states is −8.48 eV, and the next band begins 4.20 eV above that. The highest energy at which K 3p holds most of the states is −11.18 eV, and the next band begins 1.80 eV above that."]}, "run_times": {"this_property": ["Our DFT code, r²SCAN single point with density of states (12 atoms, 196 k-points, 1,800-point k-mesh for the density of states): 34 s on 16 vCPUs (AMD EPYC)."]}}